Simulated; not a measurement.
{"formula": "Mn2CrAl", "space_group": "P4/mmm", "property": "magnetic ground state among collinear orders", "method": {"name": "r²SCAN", "program": "dft", "known_error": "On metals of V to Ni other than oxides and halides in our tests, it told rightly whether a magnet has a net moment or is an antiferromagnet in 82 of 96, made strong magnets' net moments 14% too large on average, and gave moments to 13 of 22 that have no magnetic order. Its competing phases and elements may have used any of our builds. Put on one zero, their energies agreed within 0.13 meV per atom in nine of ten, but about one magnetic run in fifty ended in another state."}, "notes": ["The moments are spins alone, and a site's is that within a sphere whose radius is about 0.4 of its atom's shortest bond.", "Moments that are too large can reverse the polarisation's sign, as they do in iron.", "r²SCAN puts the magnetic metals Cr, Fe and Co too low in energy beside many of their compounds, so one that has been made can seem unstable, most of all where that element is among its competing phases.", "In our tests r²SCAN made most magnetic metals' net moments too large, a few by over half. A weak moment can be several times too large, and even a large one may not be real.", "r²SCAN's large moments on Mn made several metals' volumes over 5% too large in our tests."], "caution": "Some of these results are doubtful; see the notes after them.", "values": {"magnetic_order": "ferrimagnetic", "kind_of_order_is_decided_in_this_method": true, "net_moment_μB_per_formula_unit": 4.12, "magnetisation_T": 0.84, "site_moments_μB": {"Mn": 3.61, "Cr": -2.95, "Al": -0.09}, "spin_polarisation_at_fermi_level_percent": -30, "list_of_orders": [{"order": "the ground state's order (spins opposed in all of the Cr–Mn pairs at 2.63 Å, none of the Mn–Mn pairs at 2.89 Å and none at 3.06 Å)", "energy_meV_per_magnetic_atom": 0}, {"order": "spins opposed in all of the Cr–Mn pairs at 2.63 Å, none of the Mn–Mn pairs at 2.89 Å and all at 3.06 Å", "energy_meV_per_magnetic_atom": 91}, {"order": "spins opposed in half of the Cr–Mn pairs at 2.63 Å, all of the Mn–Mn pairs at 2.89 Å and none at 3.06 Å", "energy_meV_per_magnetic_atom": 186}]}, "structure": {"cell": {"a": 3.101, "c": 5.954}, "sites": [["Mn", "2g", 0, 0, 0.243], ["Cr", "1c", 0.5, 0.5, 0], ["Al", "1d", 0.5, 0.5, 0.5]], "relaxed_in": "r²SCAN", "starting_structure": "a calculated one from the Open Quantum Materials Database"}, "ground_state": {"method": "r²SCAN", "program": "dft", "energy_above_hull_meV_per_atom": 46}, "notes_on_the_results": {"notes": ["By their coarse meshes of k-points, the list's energies can be several meV off.", "The polarisation is averaged over about 0.1 eV, and is negative since it favours the minority spin.", "The crystal lies 46 meV per atom above another structure of this formula, one from the Materials Project in space group Fm-3m.", "Spins are opposed in all of the Cr–Mn pairs at 2.63 Å and in none of the Mn–Mn pairs at 2.89 Å.", "This is the lowest state found from 19 collinear starts. The list's distances and energies, per Mn or Cr atom, are from rougher runs with fewer k-points, on the structure relaxed from parallel spins. Some spins of a parallel start turned over by themselves, so there is no relaxed parallel state to compare with. The list leaves out further states, from +207 up."]}}